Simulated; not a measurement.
{"formula": "C14H20O3", "space_group": "P-1", "property": "effective masses", "method": {"name": "r²SCAN+rVV10 without spin–orbit coupling or phonons, as the bare bands' conductivity masses, averaged over each edge's carriers at 300 K", "program": "The DFT code and BoltzTraP2 26.3.1"}, "notes": ["A carrier's mass is the harmonic mean over directions.", "The distance to the next band is the least at one k-point, among the states within 0.1 eV of the edge.", "A density-of-states mass gives the effective density of states at 300 K, and can lie under the conductivity mass where a band isn't parabolic.", "Values are capped at 50 mₑ. A heavier mass is only rough, and the interpolation's noise can make it far too light.", "Coordinates of k are in the reciprocal axes of the conventional cell.", "The remaining notes are on the crystal's structure and ground state.", "In a crystal of molecules, the gap in r²SCAN+rVV10 was typically 35 to 45% narrower than by G₀W₀ in our tests."], "caution": "Some of these results are doubtful; see the notes after them.", "structure": {"cell": {"a": 5.422, "b": 10.399, "c": 10.442, "alpha": 88.69, "beta": 89.84, "gamma": 77.63}, "sites": [["C", "2i", 0.0098, 0.0972, 0.1663], ["C", "2i", 0.0319, 0.4158, 0.1662], ["C", "2i", 0.1418, 0.6185, 0.3642], ["C", "2i", 0.1474, 0.9228, 0.3414], ["C", "2i", 0.1728, 0.9935, 0.2148], ["C", "2i", 0.1884, 0.5937, 0.2211], ["C", "2i", 0.2334, 0.7145, 0.1474], ["C", "2i", 0.3118, 0.385, 0.1379], ["C", "2i", 0.3507, 0.6784, 0.4163], ["C", "2i", 0.3474, 0.7235, 0.5539], ["C", "2i", 0.3756, 0.8038, 0.3443], ["C", "2i", 0.4047, 0.9197, 0.1465], ["C", "2i", 0.4362, 0.7804, 0.2033], ["C", "2i", 0.4602, 0.1866, 0.4528], ["H", "2i", 0.011, 0.6232, 0.7398], ["H", "2i", 0.0349, 0.1062, 0.6525], ["H", "2i", 0.043, 0.3151, 0.6251], ["H", "2i", 0.0829, 0.6158, 0.907], ["H", "2i", 0.0392, 0.1373, 0.0721], ["H", "2i", 0.052, 0.7855, 0.1431], ["H", "2i", 0.1574, 0.8553, 0.7817], ["H", "2i", 0.1359, 0.5248, 0.4129], ["H", "2i", 0.1579, 0.9857, 0.4228], ["H", "2i", 0.1591, 0.7802, 0.5777], ["H", "2i", 0.2833, 0.6856, 0.0493], ["H", "2i", 0.2763, 0.235, 0.4129], ["H", "2i", 0.3444, 0.3944, 0.0348], ["H", "2i", 0.3821, 0.9255, 0.0425], ["H", "2i", 0.4119, 0.2885, 0.1742], ["H", "2i", 0.4008, 0.6433, 0.6243], ["H", "2i", 0.3764, 0.2819, 0.8094], ["H", "2i", 0.43, 0.0402, 0.8293], ["H", "2i", 0.4742, 0.9064, 0.5964], ["H", "2i", 0.531, 0.6087, 0.4002], ["O", "2i", 0.0219, 0.4441, 0.8362], ["O", "2i", 0.3995, 0.4848, 0.2056], ["O", "2i", 0.4211, 0.1594, 0.5873]], "relaxed_in": "r²SCAN+rVV10", "starting_structure": "a measured one from the Crystallography Open Database"}, "values": {"electron_mass_mₑ": 4.1, "electron_masses_by_direction_mₑ": {"at 3° from a": 1.7, "at 3° from the normal to the ab plane": 7.2, "at 2° from the normal to the ac plane": "over 50"}, "electron_density_of_states_mass_mₑ": 4.1, "effective_density_of_conduction_states_at_300_K_per_cm3": 2.1e+20, "conduction_bottom_at": "zone-boundary point k = (0.5, 0.5, 0.5)", "distance_to_the_next_conduction_band_eV": 0.26, "hole_mass_mₑ": 14, "hole_masses_by_direction_mₑ": {"at 14° from b": 9.2, "at 20° from the normal to the ab plane": 14, "at 15° from a": 35}, "hole_density_of_states_mass_mₑ": 9.3, "effective_density_of_valence_states_at_300_K_per_cm3": 7.1e+20, "valence_top_at": "Γ", "distance_to_the_next_valence_band_eV": 0.03}, "ground_state": {"method": "r²SCAN+rVV10", "program": "dft", "energy_above_hull_meV_per_atom": 173, "magnetic_order": "none"}, "notes_on_the_results": {"notes": ["Electrons, whose edge lies at the zone-boundary point k = (0.5, 0.5, 0.5): 1.73 mₑ at 3° from a, 7.24 at 3° from the normal to the ab plane and 55 at 2° from the normal to the ac plane, with a harmonic mean of 4.08. Their density-of-states mass, with all bands and valleys, is 4.10 mₑ. At the edge's own wavevector, the next band lies 0.35 eV higher. Among the states within 0.1 eV of the edge, that vertical distance falls to about 0.26 eV.", "HSE06 puts the valence top at zone-boundary point k = (0.5, 0, 0), so the holes' masses may differ from these.", "The remaining notes are on the crystal's structure and ground state.", "Its volume ends 8% smaller than in the measured structure from which it began. The calculation leaves out thermal and zero-point expansion."], "on_the_method": {"known_error": "We have no test on crystals of molecules or on bands as narrow as its electrons' and holes', whose masses depend strongly on the functional, and whose real carriers often hop as small polarons."}}, "run_times": {"this_property": ["r²SCAN+rVV10 single point with band energies, 5 runs (74 atoms, 20 k-points): from 15 s (bands at 7 k-points) to 91 s (bands at 320 k-points) on 16 vCPUs, summing to 3.9 min.", "BoltzTraP2, band interpolation and Boltzmann transport (74 atoms, 8 bands, 307 irreducible k-points): 4 s on 4 vCPUs (Intel Xeon).", "Together these used 63 vCPU-minutes."]}}